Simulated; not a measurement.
{"reaction": "In(OEt)3 → InH(OEt)2 + MeCHO", "what": "β-Hydride elimination from OEt in triethoxoindium, in the gas", "ligands": {"OEt": "ethoxo"}, "about": "Each species is calculated as one uncharged molecule in vacuum, in its lowest form found, whatever its form in a real solid, liquid or vapour. Molecules are chosen to fill series, and some have never been made.", "series": ["β-Hydride elimination from OEt in M(OEt)3, in the gas", "β-Hydride elimination from X in InX3, in the gas", "β-Hydride elimination from OEt in In(OEt)Z2, in the gas"], "method": {"program": "The DFT code, in Gaussian basis sets, with all electrons and scalar relativity (X2C).", "structures": "Shapes, conformers and spins were searched with the learned potential OrbMol-v2. The lowest few of each spin were then relaxed in PBE0-D3(BJ), which also gave the harmonic vibrations. That used x2c-TZVPPall on C and H, and the energies' basis on other atoms.", "energies": "Single points on those structures, each with a search for lower electronic states, in x2c-TZVPPall (quadruple zeta from K on) with added diffuse functions, and with no counterpoise correction. Open shells are unrestricted, and so is a singlet where that lowers it. Each species has the spin that is lowest in ωB97M-V, which is the main method. ωB97M(2) is a double hybrid.", "CCSD(T)": "On restricted Hartree–Fock orbitals, in x2c-TZVPPall, plus MP2's change on going to x2c-QZVPPall with added diffuse functions. Hf to Hg instead have cc-pwCVTZ-PP and cc-pwCVQZ-PP, with core potentials. The valence is correlated, with any shells just under it, and the rest is frozen. It isn't extrapolated to a complete basis.", "thermal_terms": "An ideal gas at 1 bar, of rigid rotors with PBE0-D3(BJ)'s unscaled harmonic vibrations. The entropy of modes under about 100 cm⁻¹ is damped by Grimme's formula. Only one conformer counts, so entropies and free energies of floppy molecules are rough. All the methods share these terms, and the spin–orbit shift.", "charges_and_bond_orders": "Intrinsic charges and spin populations come from the DFT code's own form of intrinsic atomic orbitals, and bond orders are Wiberg–Mayer indices in similar orbitals.", "spin_orbit_coupling": "Its shift is that of self-consistent two-component PBE0, in a triple-zeta basis with spin–orbit core potentials on heavy atoms. A light degenerate radical has its first-order lowering instead, and a free F, Cl or Br atom has its hydride's shift plus that lowering (an atom's from the DFT code's built-in PBE atom)."}, "check_against_measurements": "This kind of step is unchecked, as the check had no such case. On 16 measured enthalpies of reductive elimination (of H2, CH4, SiH4 or a halogen, mostly from groups 13 and 14), ωB97M-V is off by a mean of 11 kJ/mol (3.7%), and passes the marks that were set beforehand.", "check_of_the_search": "Of 139 random reactions that were searched again, with 2.5 times the effort and other random starts, 0 of 263 species and 2 of 32 saddles came out over 4 kJ/mol lower. The largest fall in a barrier was 41 kJ/mol (13%). The reaction enthalpies moved by a mean of 0.1 kJ/mol (0.04%). That leaves out 1 whose repeat hadn't ended.", "products_less_reactants": {"enthalpy_at_298_K_kJ_per_mol": {"ωB97M-V": 68.6, "PBE0-D3(BJ)": 76.1, "r²SCAN-D4": 77.3, "ωB97M(2)": 75.1, "CCSD(T)": 76.1}, "agreement": "The 5 values agree on its sign. They span 9 kJ/mol, or 13% of ωB97M-V's.", "its_parts_kJ_per_mol": {"ωB97M-V electronic energy": 89.4, "spin–orbit shift": -0.2, "PBE0-D3(BJ) zero-point energy": -21.4, "heating to 298 K": 0.7}, "PBE0-D3(BJ)_entropy_at_298_K_J_per_mol_K": 165, "ωB97M-V_Gibbs_energy_at_1_bar_kJ_per_mol": {"298 K": 19, "500 K": -18, "700 K": -56}, "D3(BJ)_dispersion's_part_of_PBE0's_value_kJ_per_mol": 6.3}, "barrier": {"path": "One step, in the reactant's spin, in which a hydrogen moves from the ligand's β carbon to the centre, through a four-membered ring. No other mechanism was searched, and one may be faster.", "search": "It's the lowest found in 48 tries with the learned potential OrbMol-v2, refined in PBE0-D3(BJ). Only the potential's own saddle, which lies close by, was followed downhill to both sides.", "check_against_measurements": "This reaction counts as unchecked, as the check had too few cases like it. A check on 9 measured activation energies (of β-hydride elimination from alkyls of B, Al and Ga, and of the decay of SiH4, Si2H6 and GeH4) missed its marks, as only 5 gave a saddle in PBE0. With ωB97M-V added for such saddles, 9 of the same cases give one, and ωB97M-V is off by a mean of 10 kJ/mol (6.3%), and most on Si2H6, whose saddle lies under its products. Its changes between like molecules are 83% off, and too few are clear for a verdict.", "from_the_separate_reactants_to_the_saddle_without_tunnelling": {"enthalpy_at_298_K_kJ_per_mol": {"ωB97M-V": 124.7, "PBE0-D3(BJ)": 121.4, "r²SCAN-D4": 112.2, "ωB97M(2)": 129.8, "CCSD(T)": 130.8}, "agreement": "The 5 values agree on its sign. They span 19 kJ/mol, or 15% of ωB97M-V's.", "its_parts_kJ_per_mol": {"ωB97M-V electronic energy": 142.6, "spin–orbit shift": 0.0, "PBE0-D3(BJ) zero-point energy": -17.4, "heating to 298 K": -0.5}, "PBE0-D3(BJ)_entropy_at_298_K_J_per_mol_K": -3, "ωB97M-V_Gibbs_energy_at_1_bar_kJ_per_mol": {"298 K": 126, "500 K": 125, "700 K": 125}, "D3(BJ)_dispersion's_part_of_PBE0's_value_kJ_per_mol": -2.1}, "saddle_in_PBE0-D3(BJ)": {"imaginary_wavenumber_cm⁻¹": 698, "breaking": [{"bond": "C–H", "length_Å": 1.641, "order": 0.33}, {"bond": "In–O", "length_Å": 2.213, "order": 0.34}], "forming": [{"bond": "In–H", "length_Å": 1.857, "order": 0.47}], "moving_hydrogen's_intrinsic_charge_e": -0.16, "centre's_intrinsic_charge_e": 1.23, "atoms_Å": "In 0.000 0.000 0.000; C -2.035 -0.482 2.789; C -1.902 0.425 1.607; O -0.944 1.270 1.547; H -2.412 0.133 3.614; H -1.067 -0.887 3.081; H -2.744 -1.287 2.602; H -2.849 0.673 1.103; H -1.646 -0.723 0.464; C -2.094 1.601 -2.265; C -0.716 2.128 -1.925; O 0.208 1.110 -1.625; H -2.042 0.895 -3.096; H -2.540 1.085 -1.409; H -2.765 2.417 -2.543; H -0.310 2.668 -2.788; H -0.791 2.851 -1.102; C 2.932 0.736 0.998; C 2.719 -0.754 0.839; O 1.365 -1.137 0.874; H 3.995 0.984 1.026; H 2.470 1.096 1.920; H 2.500 1.285 0.152; H 3.216 -1.284 1.661; H 3.192 -1.095 -0.092"}}, "rates": {"method": "Transition-state theory for this one path, with no tunnelling or recrossing. It's capped where the step or its reverse would outrun the collisions of hard spheres 5 Å across. It's the forward rate alone, in the high-pressure limit, so a small molecule at a reactor's pressure can be far slower, and a surface far faster. The rates aren't checked against measurements, and an error of 10 kJ/mol changes one 8-fold at 300 °C. The methods share their entropies, whose error can be tenfold too, and isn't in the spread.", "200 °C": {"log10_of_the_rate_per_s": {"ωB97M-V": -0.9, "PBE0-D3(BJ)": -0.5, "r²SCAN-D4": 0.5, "ωB97M(2)": -1.4, "CCSD(T)": -1.5}, "spread_across_methods_in_powers_of_ten": 2.1, "in_ωB97M-V": {"set_by": "the saddle", "ΔH_kJ_per_mol": 125, "log10_of_the_prefactor_of_exp(−ΔH/RT)_per_s": 12.9}}, "300 °C": {"log10_of_the_rate_per_s": {"ωB97M-V": 1.7, "PBE0-D3(BJ)": 2.0, "r²SCAN-D4": 2.8, "ωB97M(2)": 1.2, "CCSD(T)": 1.1}, "spread_across_methods_in_powers_of_ten": 1.7, "in_ωB97M-V": {"set_by": "the saddle", "ΔH_kJ_per_mol": 125, "log10_of_the_prefactor_of_exp(−ΔH/RT)_per_s": 13.0}}, "400 °C": {"log10_of_the_rate_per_s": {"ωB97M-V": 3.4, "PBE0-D3(BJ)": 3.7, "r²SCAN-D4": 4.4, "ωB97M(2)": 3.0, "CCSD(T)": 3.0}, "spread_across_methods_in_powers_of_ten": 1.4, "in_ωB97M-V": {"set_by": "the saddle", "ΔH_kJ_per_mol": 125, "log10_of_the_prefactor_of_exp(−ΔH/RT)_per_s": 13.1}}}, "species": [{"species": "In(OEt)3", "name": "triethoxoindium", "formula": "C6H15InO3", "spin": "singlet", "starts_relaxed": {"by the learned potential": 56, "by DFT, until clearly higher": 3}, "in_PBE0-D3(BJ)": {"bonds_to_the_centre": [{"ligand": "OEt", "count": 3, "distances_Å": {"In–O": 1.979}, "bond_order": 0.78, "relaxed_force_constant_N_per_m": 288, "ligand's_intrinsic_charge_e": -0.44}], "angles_degrees": {"O–In–O": [120]}, "centre's_charge_e": {"intrinsic": 1.32, "Bader": 1.82}, "dipole_moment_D": 0.14, "highest_filled_level_eV": -7.54, "orbital_gap_eV": 5.98, "zero_point_energy_kJ_per_mol": 549.7, "entropy_at_298_K_J_per_mol_K": 520, "strongest_harmonic_infrared_bands_[cm⁻¹,km/mol]": [[553, 148], [1101, 196], [1133, 453], [2995, 241], [3103, 91]], "atoms_Å": "In 0.000 0.000 0.000; C -1.530 -0.764 2.844; C -2.329 -0.960 1.574; O -1.907 -0.133 0.514; H -1.575 0.279 3.167; H -0.482 -1.043 2.693; H -1.920 -1.387 3.653; H -3.381 -0.716 1.759; H -2.294 -2.017 1.279; C -1.462 1.303 -2.685; C -0.367 2.125 -2.042; O 0.571 1.347 -1.333; H -1.035 0.556 -3.358; H -2.065 0.793 -1.926; H -2.137 1.936 -3.265; H 0.196 2.661 -2.815; H -0.814 2.885 -1.388; C 3.275 0.233 0.635; C 2.697 -1.155 0.462; O 1.329 -1.235 0.790; H 4.345 0.241 0.417; H 3.133 0.580 1.661; H 2.796 0.943 -0.048; H 3.216 -1.857 1.125; H 2.873 -1.501 -0.566"}}, {"species": "InH(OEt)2", "name": "diethoxohydridoindium", "formula": "C4H11InO2", "spin": "singlet", "starts_relaxed": {"by the learned potential": 44, "by DFT, until clearly higher": 3}, "in_PBE0-D3(BJ)": {"bonds_to_the_centre": [{"ligand": "H", "count": 1, "distances_Å": {"In–H": 1.692}, "bond_order": 0.93, "relaxed_force_constant_N_per_m": 211, "ligand's_intrinsic_charge_e": -0.15}, {"ligand": "OEt", "count": 2, "distances_Å": {"In–O": 1.987}, "bond_order": 0.77, "relaxed_force_constant_N_per_m": 276, "ligand's_intrinsic_charge_e": -0.47}], "angles_degrees": {"H–In–O": [122], "O–In–O": [115]}, "centre's_charge_e": {"intrinsic": 1.09, "Bader": 1.56}, "dipole_moment_D": 0.24, "highest_filled_level_eV": -7.26, "orbital_gap_eV": 6.14, "zero_point_energy_kJ_per_mol": 382.6, "entropy_at_298_K_J_per_mol_K": 423, "strongest_harmonic_infrared_bands_[cm⁻¹,km/mol]": [[410, 120], [1153, 223], [1905, 107], [2985, 131], [3099, 96]], "atoms_Å": "In 0.000 0.000 0.000; H -1.521 0.679 -0.297; C 2.036 -2.457 -1.264; C 2.484 -1.012 -1.351; O 1.408 -0.114 -1.398; H 1.482 -2.636 -0.335; H 1.388 -2.706 -2.106; H 2.890 -3.139 -1.272; H 3.160 -0.787 -0.514; H 3.067 -0.868 -2.269; C 2.629 0.384 2.176; C 1.836 -0.906 2.197; O 0.510 -0.735 1.775; H 3.645 0.234 2.550; H 2.143 1.140 2.796; H 2.710 0.774 1.155; H 1.802 -1.295 3.222; H 2.356 -1.665 1.594"}}, {"species": "MeCHO", "name": "acetaldehyde", "formula": "C2H4O", "smiles": "CC=O", "spin": "singlet"}], "run_times": ["search over shapes, conformers and spins, with the learned potential OrbMol-v2, 3 runs (7 to 25 atoms): 18 to 243 s each on 4 vCPUs (AMD EPYC).", "PBE0-D3(BJ) relaxations and vibrations, in the DFT code (25 atoms): 238 s on 16 vCPUs (AMD EPYC).", "single points in four functionals, with PBE0's charges and bond orders, in the DFT code, 2 runs (25 atoms): 112 to 125 s each on 16 vCPUs (AMD EPYC).", "PBE0-D3(BJ) relaxations and vibrations, in the DFT code (18 atoms): 241 s on 8 vCPUs (AMD EPYC).", "single points in four functionals, with PBE0's charges and bond orders, in the DFT code (18 atoms): 105 s on 8 vCPUs (AMD EPYC).", "PBE0-D3(BJ) relaxations and vibrations, in the DFT code (7 atoms): 23 s on 4 vCPUs (AMD EPYC).", "single points in four functionals, with PBE0's charges and bond orders, in the DFT code (7 atoms): 18 s on 4 vCPUs (AMD EPYC).", "PBE0 single points without and with spin–orbit coupling, in the DFT code, 3 runs (18 to 25 atoms): 15 to 22 s each on 8 vCPUs (AMD EPYC).", "CCSD(T) in a triple-zeta basis, and MP2 in a quadruple-zeta one, in the DFT code, 2 runs (25 atoms): 28 s each on one H200.", "CCSD(T) in a triple-zeta basis, and MP2 in a quadruple-zeta one, in the DFT code (18 atoms): 267 s on 16 vCPUs (AMD EPYC).", "PBE0 single points without and with spin–orbit coupling, in the DFT code (7 atoms): 4 s on 4 vCPUs (AMD EPYC).", "CCSD(T) in a triple-zeta basis, and MP2 in a quadruple-zeta one, in the DFT code (7 atoms): 10 s on 4 vCPUs (AMD EPYC).", "search for the saddle point, with the learned potential OrbMol-v2 (25 atoms): 712 s on 4 vCPUs (AMD EPYC).", "PBE0-D3(BJ) saddle search and vibrations, in the DFT code (25 atoms): 146 s on 16 vCPUs (AMD EPYC)."]}